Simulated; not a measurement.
{"formula": "K7Ta(SO4)6", "space_group": "R-3", "property": "electric field gradients and quadrupole couplings", "method": {"name": "r²SCAN", "program": "dft", "known_error": "In our tests on 74 crystals, 83 quadrupole couplings of various elements lay typically 10% from the measured ones, and within 25% four times in five, though small ones can be far off."}, "notes": ["The gradients are for atoms at rest. Vzz is the tensor's principal value of largest size. A coupling is the size of eQVzz/h, for the isotope's tabulated quadrupole moment Q (Stone, IAEA, INDC(NDS)-0833, 2021). A site's number counts its element's sites in the structure's order.", "Spin–orbit coupling is left out, which can move the gradients at and beside Ta. In our tests it moved some heavy elements' by next to nothing, and Bi's in Bi₂Se₃ by over half.", "The remaining notes are on the crystal's structure and ground state.", "In a wide-gap oxide of Ti, V, Nb, Ta, Mo or W, the gap in r²SCAN is typically 0 to 15% below the measured edge of absorption, by our tests.", "With spin–orbit coupling a gap in r²SCAN is usually too narrow, so it needn't be nearer the real one than the gap without."], "structure": {"cell": {"a": 15.257, "c": 9.233}, "sites": [["K", "3a", 0, 0, 0], ["K", "18f", 0.0639, 0.2834, 0.1149], ["Ta", "3b", 0, 0, 0.5], ["S", "18f", 0.0335, 0.1914, 0.7243], ["O", "18f", -0.0109, 0.1528, 0.8671], ["O", "18f", -0.0044, 0.7385, 0.3352], ["O", "18f", 0.0153, 0.9028, 0.3779], ["O", "18f", 0.1028, 0.5784, 0.389]], "relaxed_in": "r²SCAN", "starting_structure": "a measured one from the Crystallography Open Database"}, "values": {"sites": {"K1": {"Vzz_1e21_V_per_m2": 2.18, "asymmetry": 0.0, "Vzz_axis": "along c", "isotope": "39K", "quadrupole_coupling_size_MHz": 3.18, "highest_NQR_line_MHz": 1.59}, "K2": {"Vzz_1e21_V_per_m2": 1.43, "asymmetry": 0.5, "Vzz_axis": "at 89° to its shortest bond (to O)", "isotope": "39K", "quadrupole_coupling_size_MHz": 2.08, "highest_NQR_line_MHz": 1.08}, "Ta": {"Vzz_1e21_V_per_m2": -4.44, "asymmetry": 0.0, "isotope": "181Ta", "quadrupole_coupling_size_MHz": 340, "highest_NQR_line_MHz": 72.9}, "S": {"Vzz_1e21_V_per_m2": 6.26, "asymmetry": 0.09, "isotope": "33S", "quadrupole_coupling_size_MHz": 10.5, "highest_NQR_line_MHz": 5.26}, "O1": {"Vzz_1e21_V_per_m2": 13.2, "asymmetry": 0.13, "isotope": "17O", "quadrupole_coupling_size_MHz": 8.15, "highest_NQR_line_MHz": 2.44}, "O2": {"Vzz_1e21_V_per_m2": 13.0, "asymmetry": 0.12, "isotope": "17O", "quadrupole_coupling_size_MHz": 8.05, "highest_NQR_line_MHz": 2.41}, "O3": {"Vzz_1e21_V_per_m2": 14.1, "asymmetry": 0.0, "isotope": "17O", "quadrupole_coupling_size_MHz": 8.73, "highest_NQR_line_MHz": 2.62}, "O4": {"Vzz_1e21_V_per_m2": 13.0, "asymmetry": 0.11, "isotope": "17O", "quadrupole_coupling_size_MHz": 8.04, "highest_NQR_line_MHz": 2.41}}}, "ground_state": {"method": "r²SCAN", "program": "dft", "energy_above_hull_meV_per_atom": 0, "magnetic_order": "none"}, "run_times": {"this_property": ["r²SCAN single point with electric field gradients (38 atoms, 4×4×4 k-mesh): 12 s on 16 vCPUs (AMD EPYC)."]}}